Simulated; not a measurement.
{"formula": "Rb3(B12H12)At", "space_group": "R-3m", "property": "relaxed structure and formation energy", "method": {"name": "r²SCAN", "program": "dft", "known_error": "On compounds other than oxides and halides in our tests, it missed measured formation enthalpies by 0.06 eV per atom and volumes by 1.6% on average."}, "notes": ["A learned potential took the relaxation's first steps, and DFT finished it. No distortion of lower symmetry was looked for, except any that an order of spins or orbitals brings, so the crystal may be unstable against one.", "The values with spin–orbit coupling rest on a further run, with no atom moved. All the others leave it out.", "The hull is built from a list of measured and predicted phases of these elements, in the same method. Most of those were relaxed by a learned potential and then loosely by DFT, which in a few left the potential's cell as it was.", "The formation energy leaves out zero-point energy, which matters with so much hydrogen.", "A label such as B1 counts that element's sites, in the structure's order.", "Our list of phases has no other structure of this formula, so none was compared.", "Nearly all the compounds of At from which the hull is built are copies of like elements' compounds, so a missing competing phase is likelier than usual.", "Spin–orbit coupling, left out unless a result names it, is strong in At. In our r²SCAN tests it raised four astatides' formation energies by 0.2 eV per At atom, lowered KAtF₄'s by as much, and narrowed the astatides' gaps by up to 0.9 eV.", "Astatine has no stable isotope, so this crystal is radioactive.", "The gap in r²SCAN is typically 20 to 30% too narrow, by our tests.", "With spin–orbit coupling a gap in r²SCAN is usually too narrow, so it needn't be nearer the real one than the gap without."], "values": {"formation_energy_eV_per_atom": -0.491, "energy_above_hull_meV_per_atom": 6, "band_gap_eV": 4.74, "gap_is_direct": true, "least_direct_gap_eV": 4.74, "density_g_per_cm3": 2.74, "volume_Å3_per_atom": 13.16, "magnetic_order": "none", "formation_energy_with_spin_orbit_eV_per_atom": -0.482, "band_gap_with_spin_orbit_eV": 4.04, "least_direct_gap_with_spin_orbit_eV": 4.04, "dimensions_of_bonding": 3, "is_polar": false, "nearest_neighbours_Å": {"B–H": 1.2, "Rb–H": 3.06, "H–At": 3.51}, "neighbours": {"Rb": "10 H (4 at 3.06, 4 at 3.18 and 2 at 3.31 Å) and 2 At at 3.59 Å (At–Rb–At 180°)", "B1": "1 H at 1.20 Å and 5 B (2 at 1.77 and 3 at 1.78 Å)", "B2": "1 H at 1.20 Å and 5 B at 1.78 Å", "H1": "1 B at 1.20 Å and 2 Rb at 3.06 Å", "H2": "1 B at 1.20 Å and 3 Rb (2 at 3.18 and 1 at 3.31 Å)", "At": "6 H at 3.51 Å and 6 Rb at 3.59 Å"}, "shortest_distances_of_other_pairs_Å": {"Rb–B": 3.67}, "lowest_mixture_of_other_formulas": [{"formula": "Rb2B12H12", "space_group": "Fm-3", "share_of_atoms": 0.929, "formation_energy_eV_per_atom": -0.417, "structure_is_from": "the Materials Project"}, {"formula": "RbAt", "space_group": "Fm-3m", "share_of_atoms": 0.071, "formation_energy_eV_per_atom": -1.535, "structure_is_by_analogy": true}], "energy_above_that_mixture_meV_per_atom": 6}, "structure": {"cell": {"a": 10.507, "c": 11.559}, "sites": [["Rb", "9d", 0.5, 0, 0.5], ["B", "18h", 0.0563, 0.9437, 0.3837], ["B", "18h", 0.0912, 0.9088, 0.5275], ["H", "18h", 0.0964, 0.9036, 0.3015], ["H", "18h", 0.1559, 0.8441, 0.5478], ["At", "3a", 0, 0, 0]], "relaxed_in": "r²SCAN", "before_relaxation": {"source": "a guess, made by putting other elements into another crystal's structure, with its cell estimated from like compounds, by learned potentials and a fit to DFT's volumes", "space_group": "R-3m", "cell": {"a": 10.488, "c": 11.826}, "sites": [["Rb", "9d", 0.5, 0, 0.5], ["B", "18h", 0.0565, 0.9435, 0.3863], ["B", "18h", 0.0917, 0.9083, 0.527], ["H", "18h", 0.0959, 0.9041, 0.3052], ["H", "18h", 0.1564, 0.8436, 0.5469], ["At", "3a", 0, 0, 0]]}}, "notes_on_the_results": {"notes": ["The formation energy is relative to bcc Rb, α-rhombohedral B, H₂ molecules and solid At₂ (a calculated form, as the solid has never been made).", "The relaxed crystal is itself among the listed phases, one built by analogy with a form of Rb₃B₁₂H₁₂I.", "No moments survive from a start with parallel spins.", "The band gap is direct, at Γ."]}, "run_times": {"relaxation_and_ground_state": ["The learned potential PET-MAD, first guess at the structure, which DFT may not use (28 atoms): 15 s on 4 vCPUs (AMD EPYC).", "r²SCAN single point, 2 runs (28 atoms): 7 s (3×3×3 k-mesh) and 30 s (32 k-points, spin-polarised) on 4 vCPUs (Intel Xeon).", "r²SCAN relaxation, 2 runs (28 atoms): 14 s (112 k-points, 2 steps) and 37 s (32 k-points, 13 steps) on 16 vCPUs (AMD EPYC).", "r²SCAN single point with band energies (28 atoms, 32 k-points, bands at 43 k-points): 7 s on 16 vCPUs (Intel Xeon).", "r²SCAN single point with band energies (28 atoms, 32 k-points, bands at 16 k-points): 14 s on 4 vCPUs (AMD EPYC).", "r²SCAN+SOC single point with band energies, 2 runs (28 atoms, 3×3×3 k-mesh): 24 s (bands at 8 k-points) and 2.9 min (with a search for the band edges over many further k-points) on 16 vCPUs (AMD EPYC).", "Together these used 73 vCPU-minutes."]}}